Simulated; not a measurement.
{"defect": "a dangling bond on Si, backed by two Si and one Ge", "passivant": "H", "place": "1.0 Å into the Si₀.₇₅Ge₀.₂₅ from interface 2, strained Si₀.₇₅Ge₀.₂₅(110) under nitrided SiO₂", "stack": "nitrided SiO₂ on strained Si₀.₇₅Ge₀.₂₅(110)", "series": ["one dangling bond's passivants (at H122, a dangling bond on Si, backed by two Si and one Ge) in a stack of nitrided SiO₂ on strained Si₀.₇₅Ge₀.₂₅(110), by the passivant", "H on the dangling bonds in a stack of nitrided SiO₂ on strained Si₀.₇₅Ge₀.₂₅(110)"], "model": "The clean cell has 235 atoms and is 10.9 × 11.5 Å in the plane. It repeats 19 Å of Si₀.₇₅Ge₀.₂₅ and 13 Å of amorphous SiO₂, with no vacuum. In the plane the Si₀.₇₅Ge₀.₂₅ has r²SCAN's lattice constant of Si (a = 5.444 Å). The alloy has its share of Ge in each plane, at random, but its atoms that bond to the film's anions are all Si, and so are those that bear H. Its band edges are those of a 16-atom cell, which in r²SCAN lay within 0.06 eV (about 10% of the gap) of the mean of six random 64-atom ones. The film is one small, fully bonded network of about 2.3 g/cm³, which stands in for the glass. It has five N atoms near interface 1 and three near interface 2, but its band edges and permittivity are taken as the pure oxide's. The channel's atoms with one, two and three bonds to O or N number 11, 0 and 0 at interface 1, and 10, 0 and 1 at interface 2. The cell has the bonds of a model of nitrided SiO₂ on Si(110). That is one of 48 networks that were annealed by switching bonds under a model of springs, with four H atoms on chosen sorts of site. The learned potential PET-MAD relaxed the lowest, and r²SCAN chose among eight for a low energy, a clean gap, a small field in the channel and a usual density. The cell was aged until 47 anneals and pushes with PET-MAD proposed nothing that r²SCAN put 0.01 eV lower. r²SCAN then relaxed its atoms and its period. A real interface has many local structures, and this is only one.", "method": "Plane-wave PAW DFT in our DFT code, with waves that fade out about a cutoff of 510 eV and end at 561, the one k-point (¼, ¼, ¼) and 0.01 eV of Gaussian smearing. The meta-GGA r²SCAN and the screened hybrid HSE06 each relaxed all the atoms, at a fixed lattice. The learned potential PET-MAD, which knows no charge, relaxed 10 starts of the bare defect and 12 with the passivant, and proposed their forms. Rough neutral single points, and then the relaxed states' orbitals, suggested which charges could be stable with the Fermi level between about -1.6 and 2.5 eV on HSE06's scale below. No charge past ±4 was tried, nor past ±2 in a cell that differs from the clean one only by an O atom or an added H. r²SCAN relaxed the likeliest forms, and any that were built by rule, with the charge +1, 0 or −1 when bare and 0 with the passivant. In each charge that the passivated one held, it also relaxed any new form among the lowest two that another learned potential found from those forms and 32 or more distortions. HSE06 relaxed the lowest of them, and further starts. Each charge's lowest state was then solved again with a free spin and a search for lower electronic states. A charge counts only if it stays at the defect, and its periodic images are removed by this study's own solution of Komsa and Pasquarello's model for layered dielectrics. The single points are only of the charges that HSE06 holds. So small a cell can't show a shallow level. A layer's band edges are calculated apart, in the same functional on a k-mesh, and lined up by the potential at its inner atoms. They are the bulk material's, and lack a thin layer's confinement, though a monolayer's are those of the lone sheet. A crystal's have r²SCAN's shift from spin–orbit coupling, which nothing else has, and a glass's lie in the tails of its bands. No energy has vibrations or temperature.", "known_errors": "Against 10 measured activation energies of H₂'s reaction with dangling bonds and of the H's loss, with zero-point terms, HSE06 was 0.35 eV off on average (16% of their size). That missed our marks, but beat predicting no change between like cases. The others' mean misses were: HISS 0.36 eV (17%), r²SCAN 0.39 eV (18%). At the Si and Ge of a channel, its barriers counted from H₂ in the gas were on average 0.33 eV too low (21%), and its energies to free an H atom 0.48 eV too high (18%). Some of the measured barriers count from H₂ dissolved in the oxide, which could move that first error by 0.1 eV (6%) either way. Those are all in Si, SiGe, SiC or SiO₂, and no other material's, passivant's or step's energy was checked. r²SCAN's anharmonic X–H stretches were on average 2.6% from 12 measured ones, some of them on free surfaces. That failed our check, as it did no better between like cases than predicting no change. Against 10 measured levels of dangling bonds at Si and SiC under SiO₂, HSE06 was 0.58 eV off on average (28% of the gap). That failed our check, as it did no better between like cases than predicting no change. On Si its +1/0 levels were on average 0.31 eV too low (28%), and its 0/−1 levels 0.13 eV too high (12%). On SiC those of a C adatom over a second-layer C, which may not be the measured centre, were 2.01 eV too high (62%). Against 46 measured levels of main-group defects in bulk crystals, placed in the middle of such stacks' channels, HSE06 gave a value for 43, and was 0.13 eV off on average (7% of the gap). That missed our marks, but beat predicting no change between like cases. Against 24 measured levels of transition metals placed likewise, HSE06 was 0.18 eV off on average (13% of the gap). That passed our check. Against 9 measured levels in insulators, which are less surely assigned, HSE06 gave a value for 7, and was 0.54 eV off on average (8% of the insulator's calculated gap), mostly too low. That missed our marks, but beat predicting no change between like cases. Against 36 measured valence offsets at insulators, HSE06 was 0.73 eV off on average (36% of their size), mostly too low. That missed our marks, but beat predicting no change between like cases. HSE06's isotropic hyperfine couplings were a median of 22% from 9 measured ones. That missed our marks, but beat predicting no change between like cases. A 4×4 k-mesh moved r²SCAN's formation energies of seven defects by up to 0.03 eV (about 1%) in a stack on Si that is 12 Å wide, and a Si vacancy's by 0.18 eV (about 5%) in one of 11 Å. The search for forms had one round unless the method says two, and it can miss a lower one, above all in a glass. After one round, a harder search put some charge over 0.1 eV lower in r²SCAN in 18 of 70 random defects, by 0.55 eV on average (19% of those formation energies) and up to 1.3. After two, a third round did so in 8 of 50 others, by 0.47 eV on average (23% of those formation energies) and up to 1.0. A state with fewer than two unpaired electrons had our DFT code's light search for lower electronic states, and its standard one lowered none of 180 such states. In 139 defects, VASP's r²SCAN levels on the same structures differed by 0.02 eV on average (0.8% of the first layer's HSE06 gap). In 73 cases drawn at random, a wider search from another seed found a passivated form over 0.1 eV lower in r²SCAN for 21, by up to 3.44 eV (74% of its binding energy). In 69 cases, VASP's r²SCAN binding energy on the same structures differed by 0.03 eV on average (0.5%).", "notes": ["The passivated site is the clean stack's own, which was built round this H.", "In each charge the search preferred forms in which the passivant stays as a cap on that atom. One with other bonds can be lower.", "The lone interstitial: In HSE06's charge +1 it brings the new bonds Si57–H236 and Si65–H236. In HSE06's charge −1 it brings the new bond Si65–H236.", "Bare: At a level outside the gap of Si₀.₇₅Ge₀.₂₅, one of the two charges would in time give its carrier to those bands. It stays at the defect here, since this thin cell's gap is wider or its own atoms hold it.", "With the passivant: No other charge was run, as no form had an orbital at the defect that could take one in that range. This cell can't show a shallow level."], "conventions": "Edges, levels and orbitals count from each functional's own valence edge of Si₀.₇₅Ge₀.₂₅, where that layer comes nearest to the bare defect, though a lone interstitial inside that layer counts from the edge at its own place. A built-in field makes that edge vary with depth, which moves any energy that changes the charge. A binding energy is what it takes to remove the passivant, and a reaction energy is negative where passivation gives energy off. An energy at an edge or at mid-gap has the Fermi level there in Si₀.₇₅Ge₀.₂₅, and each defect in its lowest held charge. Atoms keep their numbers in the clean stack, added ones follow those, and z runs across the layers. Each near atom is at its periodic image nearest the defect, so a bond may cross the cell's edge. An IAO charge is an atom's charge in our DFT code's intrinsic atomic orbitals.", "band_edges_eV": {"HSE06": {"Si₀.₇₅Ge₀.₂₅": {"valence": 0.0, "conduction": 0.9}, "amorphous SiO₂": {"valence": -3.9, "conduction": 3.57}}, "HISS": {"Si₀.₇₅Ge₀.₂₅": {"valence": 0.0, "conduction": 1.16}, "amorphous SiO₂": {"valence": -4.42, "conduction": 4.12}}, "TASK": {"Si₀.₇₅Ge₀.₂₅": {"valence": 0.0, "conduction": 0.82}, "amorphous SiO₂": {"valence": -3.69, "conduction": 4.81}}, "r²SCAN": {"Si₀.₇₅Ge₀.₂₅": {"valence": 0.0, "conduction": 0.55}, "amorphous SiO₂": {"valence": -3.31, "conduction": 3.06}}, "G₀W₀ from HSE06, in the bulk crystal, on HSE06's scale, with no like correction to the defect's levels": {"known_error": "G₀W₀'s edges aren't shown to be better than the hybrids'. It has no vertex terms or vibrations, its gap of Si is 1.41 eV, or 26% over the 1.12 measured at room temperature, and a start from r²SCAN made seven crystals' gaps 6 to 15% narrower.", "Si₀.₇₅Ge₀.₂₅": {"valence": -0.55, "conduction": 0.61}}}, "binding_energy_eV": {"against a free H atom": {"with both in charge 0": {"HSE06": 3.43, "HISS": 3.49, "r²SCAN": 3.43}, "at the valence edge": {"HSE06": 3.43, "HISS": 3.49, "r²SCAN": 3.43}, "at mid-gap": {"HSE06": 3.43, "HISS": 3.49, "r²SCAN": 3.43}, "at the conduction edge": {"HSE06": 3.18, "HISS": 3.3, "r²SCAN": 3.31}}, "against interstitial H, as found at one place 9.5 Å into the Si₀.₇₅Ge₀.₂₅": {"at the valence edge, where HSE06 gives that the charge +1": {"HSE06": 2.21, "r²SCAN": 2.31}, "at mid-gap, where HSE06 gives that the charge +1": {"HSE06": 2.66, "r²SCAN": 2.59}, "at the conduction edge, where HSE06 gives that the charge −1": {"HSE06": 2.06, "r²SCAN": 2.24}}}, "reaction_energy_at_mid-gap_eV": {"exchanging atoms with H₂ molecules": {"HSE06": -1.16, "HISS": -1.23, "r²SCAN": -1.1}}, "effect on the gap of Si₀.₇₅Ge₀.₂₅": {"bare, it has a deep level in the gap; with the passivant, it is neutral across the gap": ["HSE06", "HISS", "r²SCAN"]}, "lowest_held_charges_as_the_Fermi_level_rises_through_that_gap": {"bare": {"HSE06": ["0", "−1"], "HISS": ["0", "−1"], "TASK": ["0", "−1"], "r²SCAN": ["0", "−1"]}, "passivated": {"HSE06": ["0"], "HISS": ["0"], "r²SCAN": ["0"]}}, "charge_transition_levels_eV": {"bare": {"+1/0": {"HSE06": -0.13, "HISS": -0.09, "TASK": -0.4, "r²SCAN": -0.29}, "0/−1": {"HSE06": 0.65, "HISS": 0.97, "TASK": 0.42, "r²SCAN": 0.43}}, "passivated": "No deep level was found."}, "agreement_of_the_functionals": {"spread_of_the_binding_energy_at_mid-gap": "0.06 eV, or 2% of HSE06's binding energy", "all_give_the_reaction_with_the_elements_one_sign": true, "all_give_one_effect_on_the_gap": true}, "bare_at_mid-gap_in_HSE06": [{"charge": "0", "net_spin_moment_mu_B": 1, "atoms": [{"atom": "Si12", "bonds_angstrom": {"Si11": 2.322, "Si10": 2.343, "Ge20": 2.379}, "bond_angles_degrees": [106.1, 109.7, 115.7], "iao_charge": -0.06, "iao_charge_in_the_clean_stack": 0.06}], "largest_move_of_a_host_atom_angstrom": {"within 5 Å": 0.05, "beyond": 0.02}, "hirshfeld_spins": {"Si12": 0.57}, "hyperfine_couplings_MHz": [{"atom": "Si12", "isotope": "Si-29", "isotropic": -271.3, "principal_values": [-406.5, -205.0, -202.3]}, {"atom": "Si22", "isotope": "Si-29", "isotropic": -32.1, "principal_values": [-42.8, -27.2, -26.4]}, {"atom": "Si21", "isotope": "Si-29", "isotropic": -27.5, "principal_values": [-37.5, -23.3, -21.6]}, {"atom": "Si10", "isotope": "Si-29", "isotropic": 3.6, "principal_values": [-7.0, 8.3, 9.5]}], "localised_orbitals": [{"eV": 1.01, "spin": "down", "filling": 0.0, "share_on_the_near_atoms": 0.73, "largest_shares": {"Si12": 0.4}}], "included_correction_for_periodic_images_eV": 0.0}], "passivated_in_HSE06": [{"charge": "0", "net_spin_moment_mu_B": 0, "atoms": [{"atom": "Si12", "bonds_angstrom": {"H122": 1.489, "Si11": 2.339, "Si10": 2.35, "Ge20": 2.397}, "bond_angles_degrees": [104.8, 107.8, 108.7, 110.0, 110.8, 114.4], "iao_charge": 0.06, "iao_charge_in_the_clean_stack": 0.06}, {"atom": "H122", "bonds_angstrom": {"Si12": 1.489}, "iao_charge": -0.06, "iao_charge_in_the_clean_stack": -0.06}], "distances_across_the_defect_angstrom": {"Si12–H122": 1.49}, "largest_move_of_a_host_atom_angstrom": {"within 5 Å": 0.0, "beyond": 0.01}, "included_correction_for_periodic_images_eV": 0.0, "near_atoms_angstrom": {"Si12": [0.45, -0.02, 0.6], "H122": [-0.45, 0.02, -0.6], "Si11": [1.72, 1.94, 0.72], "Si10": [1.71, -2.0, 0.61], "Ge20": [-0.94, 0.02, 2.55], "O187": [-2.41, 1.98, -0.75], "O208": [2.76, 1.85, -0.54], "O233": [2.55, -2.28, -0.8], "O173": [-0.72, 2.13, -2.93], "Si146": [-1.53, 2.92, -1.75], "O224": [-0.67, -3.75, -0.5], "Si6": [0.3, 3.82, 0.62], "Si18": [-2.47, -1.79, 2.43], "O194": [-0.55, 3.78, -0.81], "Si2": [0.26, -3.82, 0.84], "N129": [-2.89, -2.44, -1.08], "Si8": [-3.43, 2.03, 0.57], "Si21": [3.07, -1.82, 2.51], "O223": [-3.79, -0.38, -2.54]}}], "hydrogen's_vibrations_in_r²SCAN": {"charge": "0", "stretches_with_only_that_bond's_atoms_moving_per_cm": [{"bond": "Si12–H122", "length_angstrom": 1.491, "with_H": {"harmonic": 2171, "anharmonic_fundamental": 2102}, "with_D": {"harmonic": 1562, "anharmonic_fundamental": 1526}}], "harmonic_modes_of_its_H_with_all_other_atoms_held_per_cm": [574, 636, 2136], "their_zero_point_energy_eV": {"H": 0.207, "D": 0.147}}, "run_times": ["r²SCAN relaxation in our DFT code, 40 runs (234 to 236 atoms): 61 to 454 s each on 16 vCPUs (AMD EPYC, Intel Xeon, Intel Xeon 6975P-C, Intel Xeon Platinum 8488C).", "search of the defect's forms with the learned potential PET-MAD, 4 runs (234 to 236 atoms): 271 to 585 s each on 16 vCPUs (AMD EPYC).", "r²SCAN single point with a search for lower states in our DFT code, 10 runs (234 to 236 atoms): 114 to 478 s each on 16 vCPUs (AMD EPYC, Intel Xeon).", "r²SCAN rough single points on the proposed forms in our DFT code, 10 runs (234 to 236 atoms): 21 to 137 s each on 16 vCPUs (AMD EPYC, AMD EPYC 9755, Intel Xeon, Intel Xeon 6975P-C).", "HSE06 relaxation in our DFT code, 10 runs (234 to 236 atoms): 242 to 782 s each on 16 vCPUs (AMD EPYC, Intel Xeon).", "HSE06 single point with a search for lower states in our DFT code, 4 runs (234 to 235 atoms): 34 to 37 s each on one H200.", "HISS single point with a search for lower states in our DFT code, 4 runs (234 to 235 atoms): 47 to 63 s each on one H200.", "TASK single point with a search for lower states in our DFT code, 4 runs (234 to 235 atoms): 108 to 447 s each on 16 vCPUs (AMD EPYC, Intel Xeon).", "relaxations with a learned potential, and not DFT, 7 runs (235 to 236 atoms): 4 to 12 s each on one shared H100.", "HSE06 single point with a search for lower states in our DFT code, 4 runs (235 to 236 atoms): 616 to 1,348 s each on 32 vCPUs (AMD EPYC, AMD EPYC 9755, Intel Xeon).", "HISS single point with a search for lower states in our DFT code (235 atoms): 1,336 s on 32 vCPUs (Intel Xeon).", "r²SCAN displacements of hydrogen in our DFT code (235 atoms): 530 s on 16 vCPUs (Intel Xeon)."]}